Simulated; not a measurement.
{"formula": "Bi3O4F", "space_group": "R-3m", "property": "Seebeck coefficient against doping and temperature", "of": {"carriers": "electrons"}, "method": {"name": "Boltzmann equation at a constant relaxation time, on HSE06's bands with spin–orbit coupling, as our own script fitted them to its levels and r²SCAN's", "program": "The DFT code and BoltzTraP2 26.3.1", "known_error": "In our only tests with gaps over 1 eV in r²SCAN, on three oxides and TiCoSb, whose gaps reach 2.2 eV, it fell short of all 14 measured coefficients, typically by a third. Our checks add no k-points between the lines that a note describes, so a value can occasionally be off by several times what they show, above all where many bands cross near an edge, as in a supercell."}, "notes": ["Each mass is that of one parabolic band with as many electrons and the same conductivity or Seebeck coefficient.", "The values without an axis are for grains of all orientations side by side.", "While one sign of carrier conducts, the coefficient depends on how the relaxation time changes with energy, and not on its length. The second set of values has scattering in proportion to the density of states, which in doped crystals missed measurements by more, nearly always falling short, and sometimes had the wrong sign.", "The highest power factor is sought among the dopings of 10¹⁷ to 10²¹ per cm³ that give the coefficient the carriers' own sign, and leave the Fermi level within 0.5 eV of the gap.", "Doping only moves the Fermi level in the static crystal's bands, which is crude at 10²¹ per cm³. Phonon drag and polarons are left out, and whether the crystal can be so doped or so heated isn't calculated.", "The remaining notes are on the crystal's structure and ground state.", "With spin–orbit coupling a gap in r²SCAN is usually too narrow, so it needn't be nearer the real one than the gap without."], "caution": "The crystal's structure or ground state is in some doubt; see the notes after the results.", "structure": {"cell": {"a": 3.927, "c": 28.247}, "sites": [["Bi", "3a", 0, 0, 0], ["Bi", "6c", 0, 0, 0.2249], ["O", "6c", 0, 0, 0.0931], ["O", "6c", 0, 0, 0.3], ["F", "3b", 0, 0, 0.5]], "relaxed_in": "r²SCAN", "starting_structure": "a calculated one from the Alexandria database"}, "values": {"net_doping_per_cm3": [1e+18, 1e+19, 1e+20, 1e+21], "seebeck_coefficient_microvolt_per_K": {"300 K": [-646, -448, -253, -87], "600 K": [-725, -527, -330, -142], "900 K": [-765, -566, -368, -174]}, "seebeck_coefficient_with_scattering_by_density_of_states_microvolt_per_K": {"300 K": [-602, -404, -211, -50], "600 K": [-683, -485, -288, -108], "900 K": [-733, -535, -338, -152]}, "seebeck_coefficient_by_axis_microvolt_per_K": {"a": {"300 K": [-645, -447, -252, -85], "600 K": [-724, -526, -329, -142], "900 K": [-766, -568, -370, -177]}, "c": {"300 K": [-646, -448, -253, -89], "600 K": [-726, -528, -330, -142], "900 K": [-763, -564, -366, -170]}}, "conductivity_over_relaxation_time_1e18_per_ohm_m_s": {"300 K": [0.041, 0.41, 4.1, 35], "600 K": [0.035, 0.35, 3.4, 30], "900 K": [0.029, 0.29, 2.9, 26]}, "conductivity_over_relaxation_time_by_axis_1e18_per_ohm_m_s": {"a": {"300 K": [0.035, 0.34, 3.4, 29], "600 K": [0.029, 0.29, 2.8, 25], "900 K": [0.024, 0.24, 2.4, 22]}, "c": {"300 K": [0.055, 0.55, 5.4, 47], "600 K": [0.046, 0.46, 4.6, 41], "900 K": [0.039, 0.39, 3.9, 35]}}, "fermi_level_above_the_conduction_band_bottom_eV": {"300 K": [-0.13, -0.07, -0.01, 0.09], "600 K": [-0.32, -0.2, -0.08, 0.07], "900 K": [-0.53, -0.35, -0.17, 0.03]}, "conductivity_mass_in_electron_masses": {"300 K": [0.68, 0.68, 0.69, 0.81], "600 K": [0.81, 0.82, 0.82, 0.93], "900 K": [0.96, 0.96, 0.97, 1.1]}, "seebeck_mass_in_electron_masses": {"300 K": [3.3, 3.2, 3.2, 3.1], "600 K": [3.0, 3.0, 3.0, 2.8], "900 K": [2.7, 2.7, 2.7, 2.5]}, "highest_power_factor_over_relaxation_time_1e10_W_per_m_K2_s": {"300 K": 33, "600 K": 63, "900 K": 80}, "doping_at_that_power_factor_per_cm3": {"300 K": 4e+20, "600 K": 7e+20, "900 K": 9e+20}, "seebeck_coefficient_at_that_power_factor_microvolt_per_K": {"300 K": -154, "600 K": -172, "900 K": -183}, "gap_of_these_bands_eV": 3.12}, "ground_state": {"method": "r²SCAN", "program": "dft", "energy_above_hull_meV_per_atom": 32, "magnetic_order": "none"}, "notes_on_the_results": {"notes": ["The bands are r²SCAN's, corrected by a fit to HSE06's own levels at 44 k-points. Near the edges the fit misses a point that is left out of it by about 2 meV, on average.", "The bands have a gap of 3.12 eV, against a gap of 2.44 eV in r²SCAN with spin–orbit coupling.", "Within 0.3 eV of their bottom, the conduction bands have minima at a point near k = (0.37, 0, 0.81) (6 valleys) and at the zone-boundary point k = (0, 0, 1.5) (one valley, 0.01 eV higher). Here k is in the reciprocal axes of the conventional cell. Valleys with a barrier of under 15 meV between them count as one. Where two bands cross, the interpolation can make the crossing look like a valley.", "The sums count the calculated bands' states within 1.2 eV of the band edges, with BoltzTraP2's limit on the Fermi function's argument (fd._FD_XMAX) set to 60. For the second set, our script finds the mean squared velocity at each energy in bins of 0.005 meV, on up to eight randomly shifted k-meshes.", "BoltzTraP2 interpolated the bands from 1,598 k-points that symmetry leaves distinct, and misses further points near the edges by about 1 meV. The crystal's lattice planes lie up to 9.4 Å apart, so each k-point near a band edge was put on a line of 16 across the zone, at right angles to those planes. As a check, the sums were repeated with lines of half as many, and with a Fourier series that is smoother from one line to the next, each time with other random shifts. That changes the given tables of Seebeck coefficients and conductivities by 1% or less, with a coefficient's size taken as at least 86 μV/K and at most 500.", "The remaining notes are on the crystal's structure and ground state.", "Another structure of this formula, one from the Materials Project in space group P2/c, lies 18 meV per atom below the crystal.", "Without spin–orbit coupling, a wide gap in r²SCAN of an oxide of Bi is typically within about 10% of the measured edge of absorption."]}, "run_times": {"this_property": ["r²SCAN+SOC single point with band energies, 3 runs (8 atoms, 100 k-points): from 8 s (bands at 48 k-points) to 21 s (bands at 135 k-points) on 16 vCPUs (Intel Xeon), summing to 41 s.", "r²SCAN+SOC single point with band energies, 2 runs (8 atoms, 100 k-points): 13 s (bands at 5 k-points) and 18 s (bands at 8 k-points) on 4 vCPUs (Intel Xeon).", "Gaussian-process model of a hybrid's correction to the bands, 3 runs: 1 to 2 s each on 4 vCPUs (Intel Xeon), summing to 4 s.", "HSE06+SOC single point with band energies, 2 runs (8 atoms, 49 k-points, light settings): 38 s (bands at 16 k-points) and 4.8 min (bands at 20 k-points) on 16 vCPUs.", "r²SCAN+SOC single point with band energies, 8 runs (8 atoms, 100 k-points): from 15 s (bands at 168 k-points) to 44 s (bands at 169 k-points) on 16 vCPUs (Intel Xeon), summing to 4.0 min.", "BoltzTraP2, band interpolation and Boltzmann transport, 3 runs (8 atoms, 5 bands): from 14 s (806 irreducible k-points) to 29 s (1,598 irreducible k-points) on 4 vCPUs, summing to 65 s.", "BoltzTraP2, band interpolation and search for valleys (8 atoms, 5 bands, 256 irreducible k-points): 4 s on 4 vCPUs (Intel Xeon).", "Together these used 2.8 vCPU-hours."]}}